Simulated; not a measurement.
{"formula": "AcMgOsO6", "space_group": "P312", "property": "magnetic ground state among collinear orders", "method": {"name": "r²SCAN", "program": "dft", "known_error": "On insulators without a U in our tests, it told rightly whether a magnet has a net moment or is an antiferromagnet in 124 of 135, missed measured ordered moments by 0.4 μB on average, and gave an order to 9 of 22 that really have none."}, "notes": ["The moments are spins alone, and a site's is that within a sphere whose radius is about 0.4 of its atom's shortest bond. That holds only a third to three quarters of a 4d or 5d ion's spin.", "The values with spin–orbit coupling rest on a further run, with no atom moved and the spins started along c. All the others leave it out.", "The magnetic orders were compared without spin–orbit coupling, which is strong on Os, and can change which is lowest."], "caution": "Some of these results are doubtful; see the notes after them.", "structure": {"cell": {"a": 5.234, "c": 5.278}, "sites": [["Mg", "1a", 0, 0, 0], ["Ac", "1d", "1/3", "2/3", 0.5], ["Os", "1e", "2/3", "1/3", 0], ["O", "6l", 0.357, 0.0562, 0.7961]], "relaxed_in": "r²SCAN", "starting_structure": "a calculated one from the Alexandria database"}, "values": {"magnetic_order": "antiferromagnetic", "kind_of_order_is_decided_in_this_method": false, "net_moment_μB_per_formula_unit": 0.0, "site_moments_μB": {"Os": [0.43, -0.43], "O": [0.03, -0.03]}, "with_spin_orbit": {"sizes_of_spin_moments_μB": {"Os": 0.38}}, "without_it_on_the_same_k_points": {"sizes_of_spin_moments_μB": {"Os": 0.43}}, "list_of_orders": [{"order": "the ground state's order (spins opposed in none of the Os–Os pairs at 5.23 Å and all at 5.28 Å)", "energy_meV_per_magnetic_atom": -0.1}, {"order": "parallel spins", "energy_meV_per_magnetic_atom": 0}, {"order": "spins opposed in none of the Os–Os pairs at 5.23 Å and half at 5.28 Å", "energy_meV_per_magnetic_atom": 1.2}, {"order": "spins opposed in 2/3 of the Os–Os pairs at 5.23 Å and all at 5.28 Å", "energy_meV_per_magnetic_atom": 8.2}]}, "ground_state": {"method": "r²SCAN", "program": "dft", "energy_above_hull_meV_per_atom": 9}, "notes_on_the_results": {"notes": ["By their coarse meshes of k-points, the list's energies can be several meV off.", "The magnetic order is undecided, since the lowest states are too close to rank with confidence. One of them has a net moment of 1.0 μB per formula unit, and the values are for another. Spins are parallel out to 5.23 Å, and opposed in all of the Os–Os pairs at 5.28 Å and in all at 7.43 Å. The spins form alternating (001) layers, 5.3 Å apart.", "This is the lowest state found from ten collinear starts. The list's distances and energies, per Os, are from rougher runs with fewer k-points, on the structure relaxed from parallel spins. With the two compared states relaxed and with the full k-points, this state lies 0.7 meV per Os below parallel spins. The list leaves out further states, from +10.1 up.", "The Os ions lie on a symmetry axis and, by a rough count from the net moment, may have their d level partly filled. Uniform strains that split it led to no clearly lower state, but no run started from a Jahn–Teller distortion that alternates from ion to ion. So r²SCAN could have missed a gap that needs such a distortion, or an order of the orbitals or charges.", "Without a U, the gap in r²SCAN of a compound with moments on an open d shell can be several times too narrow."]}}